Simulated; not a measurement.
{"formula": "Cs2SO4", "space_group": "Pnma", "property": "the optical frequencies, with the atoms that move in each", "method": {"name": "lattice dynamics at Γ, starting from the crystal as relaxed in MS2", "program": "VASP 6.6.1", "run_in": "MS2", "as_run": ["VASP calculated the vibrations at Γ from displacements in MS2, for the relaxed crystal."], "in_general": "The harmonic frequencies at the zone centre of the primitive cell are calculated in the ground state's own method and magnetic order, for a metal or an insulator. They leave out the longitudinal shift, anharmonicity and the rest of the zone, so they can't show that a crystal is stable. Against 15 or more crystals' measurements, r²SCAN's and HSE06's highest frequency was typically 2 or 3% off, more if soft. Our DFT code gives the force constants, or VASP the forces on displaced atoms, from which our own scripts take them. The scripts impose the crystal's symmetry and the acoustic sum rule, and find the modes."}, "notes": ["VASP calculated the vibrations at Γ from displacements in MS2, for the relaxed crystal."], "values": {"lowest_optical_vibration_at_Γ_in_cm⁻¹": 37, "highest_vibration_at_Γ_without_the_longitudinal_shift_in_cm⁻¹": 1124}, "structure": {"cell": {"a": 8.338, "b": 6.253, "c": 10.967}, "sites": [["Cs", "4c", 0.0119, 0.25, 0.1966], ["Cs", "4c", 0.3285, 0.25, 0.9085], ["S", "4c", 0.2586, 0.25, 0.5831], ["O", "4c", 0.2042, 0.25, 0.4537], ["O", "4c", 0.4361, 0.25, 0.5893], ["O", "8d", 0.1947, 0.0558, 0.6446]], "relaxed_in": "MS2", "starting_structure": "a measured one from the Crystallography Open Database"}, "notes_on_the_results": {"notes": ["Optical vibrations at Γ in cm⁻¹, each with the element that has the largest share of its kinetic energy: 37 (80% Cs), 41 (88% Cs), 46 (99% Cs), 46 (76% Cs), 46 (96% Cs), 48 (91% Cs), 51 (94% Cs), 53 (98% Cs), 53 (97% Cs), 54 (99% Cs), 56 (81% Cs), 58 (75% Cs), 58 (98% Cs), 58 (87% Cs), 60 (96% Cs), 64 (90% Cs), 66 (92% Cs), 66 (94% Cs), 69 (89% Cs), 77 (82% Cs), 79 (84% Cs), 80 (73% O), 82 (71% O), 91 (62% O), 93 (74% O), 93 (71% O), 96 (62% O), 97 (57% O), 97 (77% O), 99 (50% O), 101 (63% O), 103 (94% O), 103 (85% O), 104 (96% O), 105 (90% O), 110 (90% O), 112 (76% O), 112 (81% O), 113 (60% O), 114 (72% O), 114 (81% O), 118 (87% O), 121 (89% O), 121 (69% O), 133 (65% O), 429 (100% O), 432 (100% O), 432 (100% O), 435 (100% O), 436 (100% O), 436 (100% O), 437 (100% O), 438 (100% O), 592 (78% O), 593 (78% O), 595 (79% O), 595 (78% O), 596 (78% O), 597 (78% O), 597 (78% O), 598 (78% O), 599 (78% O), 600 (80% O), 601 (79% O), 607 (80% O), 953 (100% O), 955 (100% O), 955 (100% O), 956 (100% O), 1068 (54% O), 1074 (54% O), 1074 (54% O), 1074 (54% O), 1075 (54% O), 1076 (54% O), 1078 (54% O), 1091 (55% O), 1103 (55% O), 1107 (54% O), 1120 (54% O), 1124 (54% O). In a polar crystal these are the transverse frequencies.", "Each element's frequency in cm⁻¹, if one of its atoms moved in every primitive cell, all in step, with the other atoms held, as a root mean square over sites and directions: Cs 63, S 788 and O 586. The root mean square of all the frequencies at Γ, with the three acoustic ones as zero, is 535 cm⁻¹."]}, "run_times": {"this_calculation": ["VASP, MS2 forces in one displaced cell for Γ phonons, 26 runs (28 atoms, 24 k-points): 4.0 to 14 min each on 16 vCPUs, summing to 2.6 h."]}}